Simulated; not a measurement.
{"formula": "C11H17F3N2O2", "space_group": "P-1", "property": "relaxed structure and formation energy", "method": {"name": "r²SCAN+rVV10", "program": "dft", "known_error": "On molecular and organic crystals with hydrogen in our tests, none with a Hubbard U, it put 14 formation energies 0.1 eV per atom below their measured enthalpies, and made volumes 5% too small, on average. Its competing phases and elements may have used any of our builds. Put on one zero, their energies agreed within 0.13 meV per atom in nine of ten, but about one magnetic run in fifty ended in another state."}, "notes": ["The hull is built from a list of measured and predicted phases of these elements, in the same method. Most of those were relaxed by a learned potential and then loosely by DFT, which in a few left the potential's cell as it was.", "The formation energy leaves out zero-point energy, which matters with so much hydrogen, and in our tests those of compounds rich in N–H bonds lay 0.06 to 0.19 eV per atom below their measured enthalpies.", "The cohesive energy is relative to free atoms, and not to free molecules.", "An organic compound can lie far above the hull and still keep, since its bonds change only over high barriers.", "The groups are judged by their atoms' distances, and leave out bonds to metals.", "A label such as C1 counts that element's sites, in the structure's order.", "The formation energy is relative to graphite, H₂ molecules, O₂ molecules, N₂ molecules and F₂ molecules.", "Our list of phases has no other structure of this formula, so none was compared.", "In a crystal of molecules, the gap in r²SCAN+rVV10 was typically 35 to 45% narrower than by G₀W₀ in our tests."], "values": {"formation_energy_eV_per_atom": -0.424, "energy_above_hull_meV_per_atom": 231, "cohesive_energy_eV_per_atom": 4.49, "band_gap_eV": 3.24, "gap_is_direct": false, "least_direct_gap_eV": 3.27, "density_g_per_cm3": 1.44, "volume_Å3_per_atom": 8.75, "magnetic_order": "none", "covalent_groups_of_non_metals_per_formula_unit": {"C11H17F3N2O2": 1}, "dimensions_of_bonding": 0, "is_polar": false, "nearest_neighbours_Å": {"H–O": 1.01, "H–N": 1.02, "C–H": 1.08, "C–O": 1.25, "C–N": 1.33, "C–F": 1.34}, "neighbours": {"C1 and C4": "3 H at 1.09 to 1.10 Å and 1 N at 1.46 to 1.47 Å", "C2 and C7": "2 H at 1.09 to 1.10 Å (107° apart), 1 N at 1.45 to 1.46 Å and 1 C at 1.52 Å (N–C–C 108 to 113°)", "C3 and C10": "2 H at 1.09 to 1.10 Å (107° apart) and 2 C at 1.50 to 1.53 Å (C–C–C 111 to 113°)", "C5": "3 F (1 at 1.34, 1 at 1.35 and 1 at 1.36 Å) and 1 C at 1.53 Å", "C6": "1 O at 1.25 Å and 2 C at 1.41 and 1.52 Å", "C8": "1 N at 1.33 Å and 2 C at 1.38 and 1.50 Å", "C9": "1 O at 1.41 Å and 3 C (1 at 1.52 and 2 at 1.53 Å)", "C11": "1 H at 1.08 Å and 2 C at 1.38 and 1.41 Å (C–C–C 121°)", "H1, H2, H3, H4, H5, H7, H8, H9, H10, H11, H12, H13, H14, H15 and H16": "1 C at 1.08 to 1.10 Å", "H6": "1 N at 1.02 Å, facing 1 O at 1.78 Å (N–H···O 166°)", "H17": "1 O at 1.01 Å, facing 1 N at 1.74 Å (O–H···N 167°)", "O1": "1 C at 1.25 Å", "O2": "1 H at 1.01 Å and 1 C at 1.41 Å", "N1": "3 C (2 at 1.46 and 1 at 1.47 Å)", "N2": "1 H at 1.02 Å and 2 C at 1.33 and 1.45 Å (C–N–C 124°)", "F1, F2 and F3": "1 C at 1.34 to 1.36 Å"}, "lowest_mixture_of_other_formulas": [{"formula": "C", "share_of_atoms": 0.286}, {"formula": "NH4HF2", "space_group": "Pmna", "share_of_atoms": 0.229, "formation_energy_eV_per_atom": -1.183, "structure_is_from": "the Materials Project"}, {"formula": "H2O", "space_group": "R-3", "share_of_atoms": 0.171, "formation_energy_eV_per_atom": -1.067, "structure_is_from": "the Materials Project"}, {"formula": "NH4F", "space_group": "P-43m", "share_of_atoms": 0.171, "formation_energy_eV_per_atom": -0.962, "structure_is_from": "our own calculations"}, {"formula": "CH4", "space_group": "I-43m", "share_of_atoms": 0.143, "formation_energy_eV_per_atom": -0.258, "structure_is_from": "the Materials Project"}], "energy_above_that_mixture_meV_per_atom": 231}, "structure": {"cell": {"a": 7.013, "b": 8.238, "c": 11.05, "alpha": 87.43, "beta": 83.17, "gamma": 75.01}, "sites": [["C", "2i", 0.0591, 0.4295, 0.1635], ["C", "2i", 0.1587, 0.5969, 0.303], ["C", "2i", 0.254, 0.8865, 0.6436], ["C", "2i", 0.2649, 0.6107, 0.0871], ["C", "2i", 0.2663, 0.9663, 0.8559], ["C", "2i", 0.3187, 0.1857, 0.4082], ["C", "2i", 0.3292, 0.6491, 0.3497], ["C", "2i", 0.3648, 0.7903, 0.5339], ["C", "2i", 0.3803, 0.8552, 0.7497], ["C", "2i", 0.4231, 0.1015, 0.2903], ["C", "2i", 0.4309, 0.2385, 0.4895], ["H", "2i", 0.0246, 0.3494, 0.2397], ["H", "2i", 0.0768, 0.4729, 0.851], ["H", "2i", 0.0366, 0.7094, 0.2906], ["H", "2i", 0.1063, 0.3541, 0.0813], ["H", "2i", 0.1022, 0.5166, 0.372], ["H", "2i", 0.1043, 0.763, 0.489], ["H", "2i", 0.1153, 0.8508, 0.6692], ["H", "2i", 0.14, 0.7205, 0.0764], ["H", "2i", 0.2156, 1.0204, 0.6187], ["H", "2i", 0.2979, 0.5396, 0.003], ["H", "2i", 0.3222, 0.1343, 0.2199], ["H", "2i", 0.3506, 0.3037, 0.5707], ["H", "2i", 0.395, 0.6545, 0.0997], ["H", "2i", 0.392, 0.7289, 0.2828], ["H", "2i", 0.4483, 0.5378, 0.3662], ["H", "2i", 0.4503, 0.966, 0.3071], ["H", "2i", 0.4517, 0.3665, 0.2006], ["O", "2i", 0.1357, 0.2025, 0.4287], ["O", "2i", 0.4045, 0.688, 0.7911], ["N", "2i", 0.2189, 0.5027, 0.1896], ["N", "2i", 0.2533, 0.74, 0.4618], ["F", "2i", 0.0833, 0.9429, 0.8844], ["F", "2i", 0.2421, 0.1326, 0.8295], ["F", "2i", 0.3596, 0.9347, 0.9567]], "relaxed_in": "r²SCAN+rVV10", "before_relaxation": {"source": "a measured one from the Crystallography Open Database", "space_group": "P-1", "cell": {"a": 7.096, "b": 8.426, "c": 11.316, "alpha": 87.42, "beta": 82.9, "gamma": 75.67}, "sites": [["C", "2i", 0.06, 0.4381, 0.168], ["C", "2i", 0.1569, 0.6019, 0.3056], ["C", "2i", 0.2574, 0.879, 0.6427], ["C", "2i", 0.2667, 0.6162, 0.0947], ["C", "2i", 0.2768, 0.9567, 0.849], ["C", "2i", 0.3218, 0.1886, 0.4125], ["C", "2i", 0.3258, 0.652, 0.3532], ["C", "2i", 0.3652, 0.7852, 0.5341], ["C", "2i", 0.3842, 0.8506, 0.7449], ["C", "2i", 0.4209, 0.1076, 0.297], ["C", "2i", 0.4352, 0.2399, 0.4908], ["H", "2i", 0.0274, 0.37, 0.2338], ["H", "2i", 0.0528, 0.4753, 0.8443], ["H", "2i", 0.0557, 0.6994, 0.2913], ["H", "2i", 0.1011, 0.3735, 0.0975], ["H", "2i", 0.1006, 0.5352, 0.3653], ["H", "2i", 0.12, 0.752, 0.491], ["H", "2i", 0.1379, 0.8441, 0.6674], ["H", "2i", 0.1555, 0.7065, 0.0875], ["H", "2i", 0.2217, 0.995, 0.6231], ["H", "2i", 0.2982, 0.5551, 0.0223], ["H", "2i", 0.334, 0.1412, 0.2358], ["H", "2i", 0.372, 0.291, 0.561], ["H", "2i", 0.3766, 0.6568, 0.1092], ["H", "2i", 0.3799, 0.7224, 0.2956], ["H", "2i", 0.4287, 0.5555, 0.367], ["H", "2i", 0.4431, 0.9898, 0.3074], ["H", "2i", 0.461, 0.37, 0.206], ["O", "2i", 0.1409, 0.2053, 0.4342], ["O", "2i", 0.4077, 0.6858, 0.7851], ["N", "2i", 0.2204, 0.5092, 0.1944], ["N", "2i", 0.2521, 0.7382, 0.4637], ["F", "2i", 0.0995, 0.9305, 0.8839], ["F", "2i", 0.2479, 0.1183, 0.8227], ["F", "2i", 0.3755, 0.9299, 0.9447]]}}, "measured": ["Measured at 145 K: a = 7.096 Å, b = 8.426 Å, c = 11.316 Å, α = 87.42°, β = 82.90° and γ = 75.67° (Goryaeva et al., Organic & biomolecular chemistry, 2019; COD 7156746). The relaxed volume is 5.9% smaller. In the measured cell, the relaxed fractional coordinates put every atom but H within 0.17 Å of its measured place, and every H within 0.26 Å. A measured place of H is often rough, above all where it was found with X-rays, which hardly see H and put it too near the atom that it is bonded to."], "notes_on_the_results": {"notes": ["DFT reaches this structure both by itself and after a learned potential has taken the relaxation's first steps. No distortion of lower symmetry was looked for, except any that an order of spins or orbitals brings, so the crystal may be unstable against one.", "Its volume ends 6% smaller than in the measured structure from which it began. The calculation leaves out thermal and zero-point expansion.", "The strongest bonds, judged by their lengths, form separate C₁₁H₁₇O₂N₂F₃ groups, and the shortest contact between those is H–N at 1.74 Å. Between atoms other than H it is O–N at 2.73 Å.", "The NH₄F in the mixture lies 11 meV per atom below a measured form, which is in space group P6_3mc (COD 2107259).", "No moments survive from a start with parallel spins.", "The band gap is indirect, from the zone-boundary point k = (0.5, 0, 0) to the zone-boundary point k = (0.5, 0.5, 0.5). The least direct gap lies at the zone-boundary point k = (0.5, 0, 0). Here k is in the reciprocal axes of the conventional cell."]}, "run_times": {"relaxation_and_ground_state": ["The learned potential PET-MAD, first guess at the structure, which DFT may not use (70 atoms): 82 s on 4 vCPUs (AMD EPYC).", "r²SCAN+rVV10 single point, 2 runs (70 atoms, 18 k-points, spin-polarised): 25 to 30 s each on 16 vCPUs (Intel Xeon).", "r²SCAN+rVV10 relaxation, 4 runs (70 atoms): from 11 s (18 k-points, 2 steps) to 42 s (72 k-points, 2 steps) on 16 vCPUs, summing to 2.0 min.", "r²SCAN+rVV10 single point with band energies, 2 runs (70 atoms, 18 k-points): 47 s (bands at 45 k-points) and 63 s (bands at 95 k-points) on 16 vCPUs (Intel Xeon).", "Together these used 81 vCPU-minutes."]}}